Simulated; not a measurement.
{"formula": "Sc2MgPd4Al", "space_group": "R-3m", "property": "orbital make-up of the electronic states", "method": {"name": "r²SCAN, with Löwdin's projections of the states", "program": "our DFT code", "known_error": "In our tests on 61 crystals, our DFT code and VASP agreed within 0.05 eV on a centre and 1 point on a share nine times in ten, but another choice of orbitals often changes a share by 10 to 60% of itself, and typically moves a centre by 0.1 eV, or by 0.3 for an early metal's d and 0.7 for a metal's p."}, "notes": ["Our DFT code projects the states on free atoms' orbitals, made orthogonal by Löwdin's method, and our own script averages over energy, so counts and shares are approximate.", "A shell's centre is the mean energy of the middle 80% of its filled states, over all its element's atoms, and its marks are the means around their 10% and 90% points. Its count includes its share of the bonds, so a formally empty shell has one too.", "Energies are from the Fermi level, and states are counted down to −12 eV, or −17 for Sc 3d and Al 3p. A shell may have gaps between its marks, so its centre is a mean and needn't be a level. Weight in a distant band can pull a mark far out, and the centre too.", "Densities of states are of both spins, and are converged to about 5%, except beside narrow peaks and in dips. Those at the Fermi level are averaged over about 0.1 eV, so beside a steep edge they take in its tail.", "The rest of the states lies in shells that aren't named, such as most elements' outer s, or in no orbital, as between the atoms. Most metals' empty p shells aren't projected on, so their neighbours' counts and shares take in part of that weight.", "The d shell of Sc is wide enough to take in part of the neighbours' states, so its weight in the filled states and at the Fermi level can be too high."], "structure": {"cell": {"a": 4.525, "c": 22.181}, "sites": [["Sc", "6c", 0, 0, 0.2495], ["Mg", "3a", 0, 0, 0], ["Pd", "6c", 0, 0, 0.1277], ["Pd", "6c", 0, 0, 0.378], ["Al", "3b", 0, 0, 0.5]], "relaxed_in": "r²SCAN", "starting_structure": "a calculated one from the Alexandria database"}, "values": {"filled_shells": {"Sc 3d": {"electrons_per_atom": 1.8, "centre_eV": -2.66, "lower_mark_eV": -5.0, "upper_mark_eV": -0.3}, "Pd 4d": {"electrons_per_atom": 9.4, "centre_eV": -3.58, "lower_mark_eV": -4.7, "upper_mark_eV": -2.4}, "Al 3p": {"electrons_per_atom": 2.5, "centre_eV": -2.98, "lower_mark_eV": -5.4, "upper_mark_eV": -0.3}}, "states_at_the_fermi_level_per_eV_per_atom": 0.52, "mean_states_per_eV_per_atom_in_ranges_from_the_fermi_level": {"−1.5 to 0 eV": 0.41, "−0.3 to 0 eV": 0.54, "0 to 0.3 eV": 0.48, "0 to 1.5 eV": 0.49}, "shares_at_the_fermi_level_percent": {"Sc 3d": 37, "Pd 4d": 20, "Al 3p": 16, "the rest": 27}, "states_at_the_fermi_level_per_eV_per_atom_of_its_element": {"Sc 3d": 0.76, "Pd 4d": 0.21, "Al 3p": 0.67}}, "ground_state": {"method": "r²SCAN", "program": "our DFT code", "energy_above_hull_meV_per_atom": 0, "magnetic_order": "none"}, "notes_on_the_results": {"notes": ["Within 1.5 eV of the Fermi level the density of states, per eV and atom and averaged over about 0.1 eV, is highest (0.65) at −0.60 eV. It stays above half of that from −0.78 to +1.43 eV. Within 1.5 eV of the Fermi level it is lowest (0.21) at −0.95 eV."]}, "run_times": {"this_property": ["Our DFT code, r²SCAN single point with density of states (8 atoms, 9×9×9 k-mesh, 17×17×17 k-mesh for the density of states): 21 s on 16 vCPUs (AMD EPYC)."]}}